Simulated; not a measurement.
{"formula": "K2SiAs2", "space_group": "Ibam", "property": "Seebeck coefficient against doping and temperature", "of": {"carriers": "electrons"}, "method": {"name": "Boltzmann equation at a constant relaxation time, on r²SCAN's bands with spin–orbit coupling and without rVV10", "program": "The DFT code and BoltzTraP2 26.3.1", "known_error": "In our only tests with gaps over 1 eV in r²SCAN, on three oxides and TiCoSb, whose gaps reach 2.2 eV, it fell short of all 14 measured coefficients, typically by a third."}, "notes": ["BoltzTraP2 interpolated the bands from 369 k-points that symmetry leaves distinct, and misses further points near the edges by about 1 meV.", "Each mass is that of one parabolic band with as many electrons and the same conductivity or Seebeck coefficient.", "The values without an axis are for grains of all orientations side by side.", "While one sign of carrier conducts, the coefficient depends on how the relaxation time changes with energy, and not on its length. The second set of values has scattering in proportion to the density of states, which in doped crystals missed measurements by more, nearly always falling short, and sometimes had the wrong sign.", "Doping only moves the Fermi level in the static crystal's bands, which is crude at 10²¹ per cm³. Phonon drag and polarons are left out, and whether the crystal can be so doped or so heated isn't calculated.", "The remaining notes are on the crystal's structure and ground state.", "The gap in r²SCAN+rVV10 is typically 20 to 30% too narrow, by our tests."], "caution": "Some of these results are doubtful; see the notes after them.", "values": {"net_doping_per_cm3": [1e+18, 1e+19, 1e+20, 1e+21], "seebeck_coefficient_microvolt_per_K": {"300 K": [-545, -348, -165, -57], "600 K": [-643, -446, -254, -108], "900 K": [-702, -509, -314, -145]}, "seebeck_coefficient_with_scattering_by_density_of_states_microvolt_per_K": {"300 K": [-491, -296, -120, 3], "600 K": [-577, -380, -188, -40], "900 K": [-630, -436, -242, -85]}, "seebeck_coefficient_by_axis_microvolt_per_K": {"a": {"300 K": [-538, -341, -157, -47], "600 K": [-629, -431, -239, -84], "900 K": [-680, -483, -287, -109]}, "b": {"300 K": [-549, -352, -166, -32], "600 K": [-633, -435, -241, -84], "900 K": [-686, -491, -296, -127]}, "c": {"300 K": [-549, -352, -170, -67], "600 K": [-654, -456, -265, -124], "900 K": [-715, -525, -330, -161]}}, "conductivity_over_relaxation_time_1e18_per_ohm_m_s": {"300 K": [0.033, 0.33, 3.2, 24], "600 K": [0.03, 0.3, 2.9, 23], "900 K": [0.026, 0.26, 2.5, 22]}, "conductivity_over_relaxation_time_by_axis_1e18_per_ohm_m_s": {"a": {"300 K": [0.033, 0.33, 3.1, 20], "600 K": [0.027, 0.27, 2.6, 18], "900 K": [0.021, 0.21, 2.1, 15]}, "b": {"300 K": [0.015, 0.15, 1.5, 9.6], "600 K": [0.013, 0.13, 1.3, 8.6], "900 K": [0.011, 0.1, 1.0, 7.8]}, "c": {"300 K": [0.052, 0.52, 5.2, 41], "600 K": [0.049, 0.49, 4.8, 42], "900 K": [0.046, 0.45, 4.5, 41]}}, "undoped_seebeck_coefficient_microvolt_per_K": {"900 K": -137}, "undoped_seebeck_coefficient_with_scattering_by_density_of_states_microvolt_per_K": {"900 K": -162}, "undoped_seebeck_coefficient_by_axis_microvolt_per_K": {"a": {"900 K": -781}, "b": {"900 K": -338}, "c": {"900 K": 51}}, "undoped_conductivity_over_relaxation_time_1e18_per_ohm_m_s": {"900 K": 0.0026}, "undoped_conductivity_over_relaxation_time_by_axis_1e18_per_ohm_m_s": {"a": {"900 K": 0.0014}, "b": {"900 K": 0.00092}, "c": {"900 K": 0.0056}}, "undoped_carriers_of_each_sign_per_cm3": {"900 K": 5.9e+16}, "fermi_level_above_the_conduction_band_bottom_eV": {"300 K": [-0.1, -0.04, 0.04, 0.2], "600 K": [-0.26, -0.14, -0.01, 0.18], "900 K": [-0.44, -0.26, -0.08, 0.15]}, "conductivity_mass_in_electron_masses": {"300 K": [0.85, 0.85, 0.87, 1.2], "600 K": [0.95, 0.95, 0.98, 1.2], "900 K": [1.1, 1.1, 1.1, 1.3]}, "seebeck_mass_in_electron_masses": {"300 K": [1.5, 1.5, 1.5, 1.9], "600 K": [1.6, 1.6, 1.6, 2.0], "900 K": [1.7, 1.7, 1.8, 1.9]}, "highest_power_factor_over_relaxation_time_1e10_W_per_m_K2_s": {"300 K": 9.1, "600 K": 27, "900 K": 45}, "doping_at_that_power_factor_per_cm3": {"300 K": 2e+20, "600 K": 1e+21, "900 K": 1e+21}, "seebeck_coefficient_at_that_power_factor_microvolt_per_K": {"300 K": -136, "600 K": -108, "900 K": -145}, "gap_of_these_bands_eV": 1.34}, "structure": {"cell": {"a": 6.932, "b": 13.216, "c": 6.323}, "sites": [["K", "8j", 0.1629, 0.3563, 0], ["Si", "4a", 0, 0, 0.25], ["As", "8j", 0.1688, 0.101, 0]], "relaxed_in": "r²SCAN+rVV10", "starting_structure": "a calculated one from the Materials Project"}, "ground_state": {"method": "r²SCAN+rVV10", "program": "dft", "energy_above_hull_meV_per_atom": 0, "magnetic_order": "none"}, "notes_on_the_results": {"notes": ["The bands have a gap of 1.34 eV, against a gap of 1.34 eV without spin–orbit coupling.", "Within 0.3 eV of their bottom, the conduction bands have minima at a point near k = (0, 0, 0.61) (2 valleys). Here k is in the reciprocal axes of the conventional cell. Valleys with a barrier of under 15 meV between them count as one.", "The undoped values hang on the gap, and the coefficient above all on the assumption that electrons and holes have the same relaxation time. At 900 K they hold only for a perfect crystal, since a real one's defects can outnumber so few carriers. At 300 and 600 K the gap is too wide for the sums to give them.", "The highest power factor is sought among the dopings of 10¹⁷ to 10²¹ per cm³ that give the coefficient the carriers' own sign, and leave the Fermi level within 0.5 eV of the gap. At 600 and 900 K it is still rising at one of those limits."]}, "run_times": {"this_property": ["r²SCAN single point, 2 runs (10 atoms): 8 s (32 k-points) and 10 s (128 k-points) on 4 vCPUs (AMD EPYC).", "r²SCAN single point with band energies, 2 runs (10 atoms, 32 k-points): 8 s (bands at 11 k-points) and 14 s (bands at 61 k-points) on 4 vCPUs (AMD EPYC).", "r²SCAN+SOC single point with band energies, 3 runs (10 atoms, 32 k-points): from 11 s (bands at 30 k-points) to 45 s (bands at 211 k-points) on 16 vCPUs (AMD EPYC), summing to 95 s.", "BoltzTraP2, band interpolation and Boltzmann transport (10 atoms, 7 bands, 369 irreducible k-points): 5 s on 4 vCPUs (AMD EPYC).", "BoltzTraP2, band interpolation and search for valleys (10 atoms, 7 bands, 369 irreducible k-points): 3 s on 4 vCPUs (AMD EPYC).", "Together these used 29 vCPU-minutes."]}}